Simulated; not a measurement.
{"formula": "V2W4Mo3", "space_group": "P-3m1", "property": "relaxed structure and formation energy", "method": {"name": "r²SCAN", "program": "dft", "known_error": "On alloys and other crystals with few anions or none in our tests, it missed measured formation enthalpies by 0.05 eV per atom and volumes by 1.5% on average. Its competing phases and elements may have used any of our builds. Put on one zero, their energies agreed within 0.13 meV per atom in nine of ten, but about one magnetic run in fifty ended in another state."}, "notes": ["A learned potential took the relaxation's first steps, and DFT finished it. No distortion of lower symmetry was looked for, except any that an order of spins or orbitals brings, so the crystal may be unstable against one.", "The values with spin–orbit coupling rest on a further run, with no atom moved. All the others leave it out.", "The hull is built from a list of measured and predicted phases of these elements, in the same method. Most of those were relaxed by a learned potential and then loosely by DFT, which in a few left the potential's cell as it was.", "In our tests the cohesive energies of 22 transition metals missed by 0.4 eV per atom on average, and a compound carries its elements' errors in proportion.", "The states at the Fermi level are averaged over about 0.1 eV.", "A label such as W1 counts that element's sites, in the structure's order.", "The formation energy is relative to bcc V, bcc W and bcc Mo.", "Our list of phases has no other structure of this formula, so none was compared."], "values": {"formation_energy_eV_per_atom": -0.083, "energy_above_hull_meV_per_atom": 17, "cohesive_energy_eV_per_atom": 6.54, "band_gap_eV": 0.0, "states_at_fermi_level_per_eV_per_atom": 0.44, "unenhanced_sommerfeld_coefficient_mJ_per_K2_per_mol_of_atoms": 1.03, "density_g_per_cm3": 13.68, "volume_Å3_per_atom": 15.18, "magnetic_order": "none", "formation_energy_with_spin_orbit_eV_per_atom": -0.073, "band_gap_with_spin_orbit_eV": 0.0, "states_at_fermi_level_with_spin_orbit_per_eV_per_atom": 0.43, "dimensions_of_bonding": 3, "is_polar": false, "nearest_neighbours_Å": {"W–Mo": 2.69, "V–W": 2.7}, "neighbours": {"V": "7 W (6 at 2.70 and 1 at 2.71 Å) and 7 Mo (1 at 2.70 and 6 at 3.12 Å)", "W1": "7 Mo (1 at 2.69, 3 at 2.71 and 3 at 3.13 Å), 3 V at 2.70 Å and 4 W (1 at 2.73 and 3 at 3.11 Å)", "W2": "4 Mo (1 at 2.69 and 3 at 2.70 Å), 4 V (3 at 2.70 and 1 at 2.71 Å) and 6 W (3 at 3.11 and 3 at 3.12 Å)", "Mo1": "8 W (2 at 2.69 and 6 at 2.70 Å) and 6 V at 3.12 Å", "Mo2": "7 W (1 at 2.69, 3 at 2.71 and 3 at 3.13 Å), 4 V (1 at 2.70 and 3 at 3.12 Å) and 3 Mo at 2.70 Å"}, "lowest_mixture_of_other_formulas": [{"formula": "V2W3Mo4", "space_group": "P-3m1", "share_of_atoms": 0.75, "formation_energy_eV_per_atom": -0.103, "structure_is_by_analogy": true}, {"formula": "V2W7", "space_group": "P-3m1", "share_of_atoms": 0.25, "formation_energy_eV_per_atom": -0.087, "structure_is_by_analogy": true}], "energy_above_that_mixture_meV_per_atom": 17}, "structure": {"cell": {"a": 4.412, "c": 8.103}, "sites": [["V", "2d", "1/3", "2/3", 0.2223], ["W", "2c", 0, 0, 0.3314], ["W", "2d", "1/3", "2/3", 0.8884], ["Mo", "1a", 0, 0, 0], ["Mo", "2d", "1/3", "2/3", 0.5559]], "relaxed_in": "r²SCAN", "before_relaxation": {"source": "a calculated one from the Alexandria database", "space_group": "P-3m1", "cell": {"a": 4.438, "c": 8.145}, "sites": [["V", "2d", "1/3", "2/3", 0.2223], ["W", "2c", 0, 0, 0.3314], ["W", "2d", "1/3", "2/3", 0.8884], ["Mo", "1a", 0, 0, 0], ["Mo", "2d", "1/3", "2/3", 0.5558]]}}, "notes_on_the_results": {"notes": ["The relaxed crystal is itself among the listed phases, one from Alexandria.", "No lower state came from starting with parallel or opposed spins."]}, "run_times": {"relaxation_and_ground_state": ["The learned potential PET-OMat, first guess at the structure, which DFT may not use (9 atoms): 8 s on 4 vCPUs (Intel Xeon).", "r²SCAN single point, 11 runs: from 8 s (9 atoms, 75 k-points, spin-polarised) to 89 s (18 atoms, 144 k-points, spin-polarised, light settings) on 4 vCPUs, summing to 4.9 min.", "r²SCAN relaxation (9 atoms, 375 k-points, 5 steps): 18 s on 4 vCPUs (Intel Xeon Platinum 8488C).", "r²SCAN relaxation (9 atoms, 726 k-points, 5 steps): 4 s on one H100 GPU.", "r²SCAN single point with band energies (9 atoms, 375 k-points, bands at 208 k-points): 21 s on 4 vCPUs (Intel Xeon 6975P-C).", "r²SCAN single point with density of states (9 atoms, 196 k-points, 1,568-point k-mesh for the density of states): 17 s on 4 vCPUs (Intel Xeon Platinum 8259CL).", "r²SCAN+SOC single point with density of states (9 atoms, 196 k-points, 1,568-point k-mesh for the density of states): 52 s on 4 vCPUs (Intel Xeon 6975P-C).", "Together these used 27 vCPU-minutes and 4 s of an H100."]}}